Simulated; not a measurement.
{"formula": "Al7BN8", "space_group": "Cm", "property": "Seebeck coefficient against doping and temperature", "of": {"carriers": "holes"}, "method": {"name": "Boltzmann equation at a constant relaxation time, on HSE06's bands with spin–orbit coupling, as our own script fitted them to its levels and r²SCAN's", "program": "The DFT code and BoltzTraP2 26.3.1"}, "notes": ["BoltzTraP2 interpolated the bands from 237 k-points that symmetry leaves distinct, and misses further points near the edges by about 1 meV.", "Each mass is that of one parabolic band with as many holes and the same conductivity or Seebeck coefficient.", "The values without an axis are for grains of all orientations side by side. In so low a symmetry the axes are the conductivity's principal ones, which are found anew at each doping and temperature.", "While one sign of carrier conducts, the coefficient depends on how the relaxation time changes with energy, and not on its length. The second set of values has scattering in proportion to the density of states, which in doped crystals missed measurements by more, nearly always falling short, and sometimes had the wrong sign.", "Doping only moves the Fermi level in the static crystal's bands, which is crude at 10²¹ per cm³. Phonon drag and polarons are left out, and whether the crystal can be so doped or so heated isn't calculated.", "The remaining notes are on the crystal's structure and ground state.", "The gap in r²SCAN is typically 20 to 30% too narrow, by our tests."], "caution": "Some of these results are doubtful; see the notes after them.", "structure": {"cell": {"a": 9.765, "b": 6.091, "c": 7.182, "beta": 132.7}, "sites": [["Al", "2a", 0, 0, 0], ["Al", "2a", 0.0951, 0, 0.6771], ["Al", "2a", 0.5158, 0, 0.004], ["Al", "4b", 0.2637, 0.2519, 0.5113], ["Al", "4b", 0.3422, 0.2446, 0.1726], ["B", "2a", 0.5887, 0, 0.6741], ["N", "2a", 0.3235, 0, 0.0039], ["N", "2a", 0.4203, 0, 0.6709], ["N", "2a", 0.7938, 0, 0.9766], ["N", "2a", 0.9055, 0, 0.6749], ["N", "4b", 0.0727, 0.2707, 0.5221], ["N", "4b", 0.1504, 0.2458, 0.1743]], "relaxed_in": "r²SCAN", "starting_structure": "an ordered model of a disordered alloy, made by putting other elements into a structure from the Materials Project or the Crystallography Open Database and relaxing it with the learned potential PET-OMat"}, "values": {"net_doping_per_cm3": [1e+18, 1e+19, 1e+20, 1e+21], "seebeck_coefficient_microvolt_per_K": {"300 K": [557, 360, 177, 88], "600 K": [692, 495, 305, 161], "900 K": [777, 579, 384, 210]}, "seebeck_coefficient_with_scattering_by_density_of_states_microvolt_per_K": {"300 K": [497, 300, 116, 8], "600 K": [596, 398, 205, 63], "900 K": [669, 471, 277, 114]}, "seebeck_coefficient_by_axis_microvolt_per_K": {"best conducting": {"300 K": [543, 346, 160, 64], "600 K": [660, 462, 271, 131], "900 K": [743, 545, 350, 183]}, "second": {"300 K": [603, 407, 224, 117], "600 K": [752, 554, 361, 192], "900 K": [820, 622, 425, 236]}, "third": {"300 K": [600, 403, 219, 116], "600 K": [748, 550, 357, 191], "900 K": [816, 618, 421, 233]}}, "conductivity_over_relaxation_time_1e18_per_ohm_m_s": {"300 K": [0.024, 0.24, 2.2, 14], "600 K": [0.017, 0.17, 1.7, 14], "900 K": [0.015, 0.15, 1.4, 13]}, "conductivity_over_relaxation_time_by_axis_1e18_per_ohm_m_s": {"best conducting": {"300 K": [0.055, 0.54, 4.7, 23], "600 K": [0.033, 0.33, 3.1, 21], "900 K": [0.024, 0.24, 2.3, 19]}, "second": {"300 K": [0.0084, 0.084, 0.87, 10], "600 K": [0.0097, 0.097, 0.98, 11], "900 K": [0.01, 0.1, 1.0, 11]}, "third": {"300 K": [0.0083, 0.083, 0.85, 9.3], "600 K": [0.0092, 0.092, 0.93, 9.9], "900 K": [0.0097, 0.097, 0.97, 10]}}, "fermi_level_below_the_valence_band_top_eV": {"300 K": [-0.11, -0.05, 0.02, 0.15], "600 K": [-0.28, -0.16, -0.04, 0.12], "900 K": [-0.49, -0.31, -0.13, 0.08]}, "conductivity_mass_in_electron_masses": {"300 K": [1.2, 1.2, 1.3, 2.0], "600 K": [1.6, 1.6, 1.7, 2.0], "900 K": [1.9, 1.9, 2.0, 2.1]}, "seebeck_mass_in_electron_masses": {"300 K": [1.6, 1.6, 1.7, 3.1], "600 K": [2.3, 2.3, 2.5, 3.4], "900 K": [3.0, 3.0, 3.1, 3.5]}, "highest_power_factor_over_relaxation_time_1e10_W_per_m_K2_s": {"300 K": 11, "600 K": 36, "900 K": 58}, "doping_at_that_power_factor_per_cm3": {"300 K": 1e+21, "600 K": 1e+21, "900 K": 1e+21}, "seebeck_coefficient_at_that_power_factor_microvolt_per_K": {"300 K": 88, "600 K": 161, "900 K": 210}, "with_a_coefficient_of_at_least_100_microvolt_per_K": {"highest_power_factor_over_relaxation_time_1e10_W_per_m_K2_s": {"300 K": 7.8}, "doping_at_that_power_factor_per_cm3": {"300 K": 5e+20}, "seebeck_coefficient_at_that_power_factor_microvolt_per_K": {"300 K": 100}}, "gap_of_these_bands_eV": 5.08}, "ground_state": {"method": "r²SCAN", "program": "dft", "energy_above_hull_meV_per_atom": 136, "magnetic_order": "none"}, "notes_on_the_results": {"notes": ["The bands are r²SCAN's, corrected by a fit to HSE06's own levels at 62 k-points. Near the edges the fit misses a point that is left out of it by about 2 meV, on average.", "The bands have a gap of 5.08 eV, against a gap of 4.34 eV in r²SCAN with spin–orbit coupling.", "Within 0.3 eV of their top, the valence bands have maxima at Γ (one valley), at Γ (one valley, 0.12 eV lower) and at Γ (one valley, 0.15 eV lower).", "The highest power factor is sought among the dopings of 10¹⁷ to 10²¹ per cm³ that give the coefficient the carriers' own sign, and leave the Fermi level within 0.5 eV of the gap. At 300, 600 and 900 K it is still rising at one of those limits. At 300 K its coefficient is under 100 μV/K in size, so the carriers' own conduction of heat would leave a poor thermoelectric."], "on_the_method": {"known_error": "In our only tests with gaps over 1 eV in r²SCAN, on three oxides and TiCoSb, whose gaps reach 2.2 eV, it fell short of all 14 measured coefficients, typically by a third."}}, "run_times": {"this_property": ["r²SCAN+SOC single point with band energies, 5 runs (16 atoms, 4×4×4 k-mesh): from 8 s (bands at 9 k-points) to 27 s (bands at 123 k-points) on 16 vCPUs (AMD EPYC), summing to 86 s.", "Gaussian-process model of a hybrid's correction to the bands, 3 runs: 2 to 4 s each on 4 vCPUs (AMD EPYC), summing to 9 s.", "HSE06+SOC single point with band energies, 2 runs (16 atoms, 32 k-points, light settings): 1.8 min (bands at 20 k-points) and 2.0 min (bands at 28 k-points) on 16 vCPUs (AMD EPYC).", "BoltzTraP2, band interpolation and Boltzmann transport (16 atoms, 20 bands, 237 irreducible k-points): 13 s on 4 vCPUs (AMD EPYC).", "BoltzTraP2, band interpolation and search for valleys (16 atoms, 20 bands, 237 irreducible k-points): 6 s on 4 vCPUs (AMD EPYC).", "Together these used 86 vCPU-minutes."]}}